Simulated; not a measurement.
{"formula": "Rb3LaAc2Te6", "space_group": "C2/m", "property": "effective masses", "method": {"name": "r²SCAN+rVV10 without spin–orbit coupling or phonons, as the bare bands' conductivity masses, averaged over each edge's carriers at 300 K", "program": "The DFT code and BoltzTraP2 26.3.1", "known_error": "In our tests against HSE06 with spin–orbit coupling, r²SCAN's mean masses were 8% off for the electrons of 12 semiconductors and 13% off for the holes of nine, which were mostly too light."}, "notes": ["A carrier's mass is the harmonic mean over directions.", "The distance to the next band is the least at one k-point, among the states within 0.1 eV of the edge.", "Spin–orbit coupling on its heavy atoms can change the masses markedly.", "Coordinates of k are in the reciprocal axes of the conventional cell.", "The remaining notes are on the crystal's structure and ground state.", "The gap in r²SCAN+rVV10 is typically 20 to 30% too narrow, by our tests.", "With spin–orbit coupling a gap in r²SCAN+rVV10 is usually too narrow, so it needn't be nearer the real one than the gap without."], "structure": {"cell": {"a": 8.319, "b": 14.409, "c": 8.876, "beta": 108.22}, "sites": [["Rb", "2a", 0, 0, 0], ["Rb", "4g", 0, 0.3316, 0], ["La", "2d", 0, 0.5, 0.5], ["Ac", "4h", 0, 0.1664, 0.5], ["Te", "4i", 0.2456, 0, 0.715], ["Te", "8j", 0.2345, 0.3369, 0.7144]], "relaxed_in": "r²SCAN+rVV10", "starting_structure": "a calculated one from the Alexandria database"}, "values": {"electron_mass_mₑ": 0.54, "electron_masses_by_direction_mₑ": {"at 3° from the normal to the ab plane": 0.66, "across that direction": 0.5}, "electron_density_of_states_mass_mₑ": 1.3, "effective_density_of_conduction_states_at_300_K_per_cm3": 3.8e+19, "conduction_bottom_at": "zone-boundary point k = (0, 1, 0)", "distance_to_the_next_conduction_band_eV": 0.18, "hole_mass_mₑ": 0.87, "hole_masses_by_direction_mₑ": {"along a": 0.65, "along b": 0.65, "normal to the ab plane": 2.5}, "hole_density_of_states_mass_mₑ": 1.6, "effective_density_of_valence_states_at_300_K_per_cm3": 4.8e+19, "valence_top_at": "Γ", "distance_to_the_next_valence_band_eV": 0.0}, "ground_state": {"method": "r²SCAN+rVV10", "program": "dft", "energy_above_hull_meV_per_atom": 2, "magnetic_order": "none"}, "notes_on_the_results": {"notes": ["Two bands meet at the valence top, to within 5 meV."]}, "run_times": {"this_property": ["r²SCAN+rVV10 single point with band energies, 6 runs (12 atoms, 3×3×3 k-mesh): from 13 s (bands at 38 k-points) to 52 s (bands at 264 k-points) on 16 vCPUs (AMD EPYC), summing to 3.8 min.", "BoltzTraP2, band interpolation and Boltzmann transport (12 atoms, 9 bands, 784 irreducible k-points): 29 s on 4 vCPUs (AMD EPYC).", "Together these used 63 vCPU-minutes."]}}